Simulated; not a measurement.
{"formula": "SrAgHg2F8", "space_group": "I-4m2", "property": "relaxed structure and formation energy", "method": {"name": "r²SCAN", "program": "dft", "known_error": "On oxides and halides in our tests, it missed measured formation enthalpies by 0.07 eV per atom and volumes by 1% on average. Its competing phases and elements may have used any of our builds. Put on one zero, their energies agreed within 0.13 meV per atom in nine of ten, but about one magnetic run in fifty ended in another state."}, "notes": ["A learned potential took the relaxation's first steps, and DFT finished it. No distortion of lower symmetry was looked for, except any that an order of spins or orbitals brings, so the crystal may be unstable against one.", "The values with spin–orbit coupling rest on a further run, with no atom moved and the spins started along c. All the others leave it out.", "The hull is built from a list of measured and predicted phases of these elements, in the same method. Most of those were relaxed by a learned potential and then loosely by DFT, which in a few left the potential's cell as it was.", "In our tests the cohesive energies of 22 transition metals missed by 0.4 eV per atom on average, and a compound carries its elements' errors in proportion.", "A label such as Hg1 counts that element's sites, in the structure's order.", "Our list of phases has no other structure of this formula, so none was compared.", "With spin–orbit coupling a gap in r²SCAN is usually too narrow, so it needn't be nearer the real one than the gap without.", "r²SCAN can choose the wrong magnetic order, or give one to a crystal that really has none."], "caution": "Some of these results are doubtful; see the notes after them.", "values": {"formation_energy_eV_per_atom": -2.13, "energy_above_hull_meV_per_atom": 77, "cohesive_energy_eV_per_atom": 3.18, "band_gap_eV": 0.11, "gap_is_direct": true, "least_direct_gap_eV": 0.11, "density_g_per_cm3": 7.19, "volume_Å3_per_atom": 14.4, "magnetic_order": "ferromagnetic", "kind_of_order_is_decided_in_this_method": false, "net_moment_μB_per_formula_unit": 1.0, "formation_energy_with_spin_orbit_eV_per_atom": -2.121, "band_gap_with_spin_orbit_eV": 0.0, "dimensions_of_bonding": 3, "is_polar": false, "nearest_neighbours_Å": {"Ag–F": 2.37, "Hg–F": 2.4, "Sr–F": 2.47}, "neighbours": {"Ag": "8 F at 2.37 Å [AgF₈ cube]", "Sr": "8 F at 2.47 Å [SrF₈ cube]", "Hg1": "8 F at 2.41 Å [HgF₈ cube]", "Hg2": "8 F at 2.40 Å [HgF₈ cube]", "F": "1 Ag at 2.37 Å, 2 Hg at 2.40 and 2.41 Å and 1 Sr at 2.47 Å"}, "shortest_distances_of_other_pairs_Å": {"Ag–Sr": 3.93, "Ag–Hg": 3.93, "Sr–Hg": 3.93, "Hg–Hg": 3.93}, "lowest_mixture_of_other_formulas": [{"formula": "HgF2", "space_group": "Fm-3m", "share_of_atoms": 0.5, "formation_energy_eV_per_atom": -1.614, "structure_is_from": "the Materials Project"}, {"formula": "SrAgF4", "space_group": "I4/mcm", "share_of_atoms": 0.5, "formation_energy_eV_per_atom": -2.799, "structure_is_by_analogy": true}], "energy_above_that_mixture_meV_per_atom": 77}, "structure": {"cell": {"a": 5.595, "c": 11.043}, "sites": [["Ag", "2a", 0, 0, 0], ["Sr", "2c", 0, 0.5, 0.25], ["Hg", "2b", 0, 0, 0.5], ["Hg", "2d", 0, 0.5, 0.75], ["F", "16j", 0.2422, 0.2528, 0.8787]], "relaxed_in": "r²SCAN", "before_relaxation": {"source": "a calculated one from the Alexandria database", "space_group": "I-4m2", "cell": {"a": 5.674, "c": 11.316}, "sites": [["Ag", "2a", 0, 0, 0], ["Sr", "2c", 0, 0.5, 0.25], ["Hg", "2b", 0, 0, 0.5], ["Hg", "2d", 0, 0.5, 0.75], ["F", "16j", 0.2442, 0.2523, 0.8778]]}}, "notes_on_the_results": {"notes": ["Through its 8 F, Ag shares edges with 4 Sr and 8 Hg. Through its 8 F, Sr shares edges with 4 Ag and 8 Hg. Through its 8 F, each Hg shares edges with 4 Ag, 4 Sr and 4 Hg.", "The formation energy is relative to fcc Ag, fcc Sr (ferromagnetic in r²SCAN, unlike the real metal; the moments lower that metal by about 8 meV per Sr atom), solid Hg and F₂ molecules.", "The magnetic order is undecided, since the lowest states are too close to rank with confidence.", "The gap depends on the order: in r²SCAN and on the same k-points, another state, with opposed spins and no net moment, has a gap that is 0.10 eV wider.", "The band gap is direct, at the zone-boundary point k = (0.5, 0.5, 0.5). Both edges of the gap belong to the minority spin. Here k is in the reciprocal axes of the conventional cell.", "With spin–orbit coupling any gap is at most 0.04 eV.", "Without a U, the gap in r²SCAN of a compound with moments on an open d shell can be several times too narrow."]}, "run_times": {"relaxation_and_ground_state": ["The learned potential PET-MAD, first guess at the structure, which DFT may not use (12 atoms): 16 s on 4 vCPUs (AMD EPYC).", "r²SCAN single point, 6 runs: from 8 s (12 atoms, 75 k-points, light settings) to 31 s (24 atoms, 64 k-points, spin-polarised, light settings) on 4 vCPUs (Intel Xeon), summing to 1.9 min.", "r²SCAN single point, 2 runs (24 atoms, 64 k-points, spin-polarised, light settings): 18 to 39 s each on 16 vCPUs (Intel Xeon).", "r²SCAN relaxation, 4 runs (spin-polarised): from 9 s (12 atoms, 245 k-points, 2 steps) to 39 s (24 atoms, 128 k-points, 2 steps) on 16 vCPUs (Intel Xeon), summing to 88 s.", "r²SCAN single point with band energies (12 atoms, 256 k-points, bands at 90 k-points, spin-polarised): 28 s on 16 vCPUs (Intel Xeon).", "r²SCAN single point with band energies, 2 runs (12 atoms, spin-polarised): 25 s (75 k-points, bands at 12 k-points) and 49 s (256 k-points, bands at 3 k-points) on 4 vCPUs (Intel Xeon).", "r²SCAN+SOC single point with band energies (12 atoms, 75 k-points, bands at 12 k-points): 21 s on 16 vCPUs (Intel Xeon).", "Together these used 65 vCPU-minutes."]}}